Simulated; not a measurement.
{"formula": "SrSnO3", "space_group": "I4/mcm", "property": "point defect", "of": {"defect": "Yb on Sr's site"}, "method": {"name": "r²SCAN supercell at one k-point, searched from several starting structures in PBEsol, corrected for its size, and set against HSE06's band edges", "program": "VASP 6.6.1, with our DFT code for the band edges and the permittivity, and pydefect 0.10.1 for the correction", "known_error": "Levels of a 4f shell weren't checked against measurement, but in r²SCAN Eu's lay 1.1 and 2.9 eV nearer the valence band, in two crystals, than an empirical model of spectra puts them; formation energies were 0.5 eV off for Schottky and Frenkel pairs, nearly all in halides, and a like calculation of neutral oxygen vacancies was 0.8 eV off."}, "notes": ["Charges from +2 to −2 were calculated, in a supercell of 60 atoms whose images lie 9.9 Å apart. There, at one mean-value k-point, away from Γ, VASP relaxed 14 defect structures with PBEsol, and then, with r²SCAN, the best at each charge that the defect held. A relaxation stops, often at its first step in the second functional, once it is predicted to gain under 4 meV more in the first or 8 meV in the second, and that gain is counted. One that runs out of steps may have up to 50 meV left. The size correction (after Kumagai and Oba) uses a static permittivity of 15.2 to 18.8 by axis.", "An electron that might trap itself beside it wasn't sought. Only the nearest neighbours are listed, so longer bonds may be left out.", "The remaining notes are on the crystal's structure and ground state.", "A real form can lie above another if it is made at high pressure or temperature. DFT can also misrank two forms, as r²SCAN puts rutile above anatase, and hcp Co above bcc.", "The gap in r²SCAN is typically 20 to 30% too narrow, by our tests."], "caution": "Some of these results are doubtful; see the notes after them.", "structure": {"cell": {"a": 5.675, "c": 8.225}, "sites": [["Sr", "4b", 0, 0.5, 0.25], ["Sn", "4c", 0, 0, 0], ["O", "4a", 0, 0, 0.25], ["O", "8h", 0.1979, 0.6979, 0]], "relaxed_in": "r²SCAN", "starting_structure": "a calculated one from the Materials Project"}, "values": {"stable_charges": null, "transition_levels": null, "formation_energy_with_fermi_level_at_valence_band_top_eV": null, "formation_energy_with_fermi_level_in_mid_gap_eV": null}, "ground_state": {"method": "r²SCAN", "program": "our DFT code", "energy_above_hull_meV_per_atom": 7, "magnetic_order": "none"}, "notes_on_the_results": {"notes": ["The band edges are HSE06's, by our DFT code, 3.5 eV apart. Aligned by the mean electrostatic potential, HSE06's valence-band top lies 0.82 eV below r²SCAN's, and its conduction-band bottom 0.09 eV above r²SCAN's, whose gap is 2.57 eV with the supercell's settings. These values leave out spin–orbit coupling, which hardly changes the ground state's gap. Unless it is said below, a deep level stays put while those edges move, so its depth changes by that edge's shift.", "The defect's levels aren't settled, since at a charge of +2, +1 and −1 a run didn't finish or didn't settle.", "The study goes on without counting those runs of the defect, so none of the numbers below is settled. That leaves no calculated state at a charge of +2 and −1, though one there may be stable. It may lie far lower, so any formation energy below may be far too high, and any charge beyond those that were calculated is a guess. As the Fermi level rises through the gap, the defect's charge goes from +1 to 0. (+1/0) lies 3.04 eV above the valence-band top and 0.43 eV below the conduction-band bottom.", "At a charge of 0, it has 6 O at 2.41 to 2.59 Å, where Sr had 8 O at 2.60 to 2.84 Å (of which 2 O are now 3.21 Å away). At a charge of +1, with one unpaired electron and 93% of the atoms' spin on one Yb, it has 6 O at 2.32 to 2.41 Å, where Sr had 8 O at 2.60 to 2.84 Å (of which 2 O are now 3.31 to 3.38 Å away), and lies 0.3 Å off the site.", "Formation energy, not settled: −0.27 eV with the Fermi level in mid-gap (−2.01 eV at the valence-band top and 1.04 eV at the conduction-band bottom), under the conditions of growth that favour the defect most, with chemical potentials, counted from the elements at 0 K, of −4.59 eV for Yb and −3.88 eV for Sr, in equilibrium with elemental Sn, solid Yb₃SnO₆ (structure by analogy) and solid Yb₂Sn₂O₇ from the Materials Project. Where the energy is below zero, the defect would form until it had moved the Fermi level.", "At a charge of 0 the defect can capture a hole from the valence-band top, which frees 3.04 eV. Its luminescence isn't settled, since its levels aren't, so these numbers are only for information. The atoms then move, by 2.4 amu^½ Å in mass-weighted distance, and give 0.60 eV to phonons, so the emission peaks at 2.45 eV. Of that relaxation, 0.37 eV is the correction for the cell's size, mostly for the ions' polarisation beyond it. The motion and its forces are only those within the cell. By the forces that set off that motion, the phonons' mean energy is 55 meV, and so the Huang–Rhys factor is 11. That makes the band 0.43 eV wide at half its height in the cold, and 0.48 eV at 300 K. The two states' parabolas cross 2.5 eV up, which is the classical barrier to capture without light. Any error in HSE06's gap passes into these energies.", "At a charge of +2, +1 and −1 at least one starting structure didn't settle, or rearranged the whole cell, and is left out. Where Yb has a partly filled d or f shell, its levels are less sure, since r²SCAN misplaces such a shell. Spin–orbit coupling is left out, though it is strong in the f shell of Yb.", "The remaining notes are on the crystal's structure and ground state.", "The crystal lies 7 meV per atom above another structure of this formula, a measured one (COD 9014162) in space group Pnma."]}, "run_times": {"this_property": ["Our DFT code, HSE06 single point with band energies (10 atoms, 75 k-points, bands at 3 k-points): 27 s on 16 vCPUs (AMD EPYC).", "Our DFT code, r²SCAN single point with band energies (10 atoms, 5×5×5 k-mesh, bands at 4 k-points): 6 s on 4 vCPUs (AMD EPYC).", "Our DFT code, r²SCAN DFPT Γ-point phonons, permittivity and Born charges with their ground state (10 atoms, 5×5×5 k-mesh, further k-points of its own for the field's response): 19 s on 16 vCPUs (AMD EPYC).", "pydefect, finite-size charge corrections, 14 runs: 1 to 3 s each on 4 vCPUs, summing to 34 s.", "Its runs, timed or not, include those on the perfect crystal, and any on an element, but not those behind its hull of competing phases."]}}